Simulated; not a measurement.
{"formula": "K4HgAs2", "space_group": "R-3m", "property": "band gap under pressure", "method": {"name": "r²SCAN+rVV10, from cells of slightly less and more volume with the shape and atoms relaxed, at 0 K", "program": "dft", "known_error": "In our tests of r²SCAN on nine mostly stiff crystals without moments, the gap's dE/d ln V was on average 1.0 eV from the measured one and its dE/dP 7 meV per GPa, though a soft crystal's error per GPa can be many times that."}, "notes": ["The slopes leave out spin–orbit coupling, which can change them.", "The remaining notes are on the crystal's structure and ground state.", "Without spin–orbit coupling, a narrow gap in r²SCAN+rVV10 of a compound of Sb, Te, Hg or Tl can be too wide as well as too narrow."], "values": {"gap_slope_with_pressure_meV_per_GPa": 120, "gap_slope_with_log_volume_eV": -2.09, "least_direct_gap_slope_with_log_volume_eV": -2.28, "hydrostatic_bulk_modulus_GPa": 17.5}, "structure": {"cell": {"a": 5.7, "c": 27.749}, "sites": [["K", "6c", 0, 0, 0.2073], ["K", "6c", 0, 0, 0.3878], ["Hg", "3a", 0, 0, 0], ["As", "6c", 0, 0, 0.0894]], "relaxed_in": "r²SCAN+rVV10", "starting_structure": "a measured one from the Crystallography Open Database"}, "ground_state": {"method": "r²SCAN+rVV10", "program": "dft", "energy_above_hull_meV_per_atom": 0, "band_gap_eV": 1.07, "band_gap_with_spin_orbit_eV": 1.06, "magnetic_order": "none"}, "notes_on_the_results": {"notes": ["With 2% less and more volume (steps of 0.02 in ln V), and the shape and atoms relaxed, the pressure changes by +0.37 and −0.33 GPa, which is a bulk modulus of 17.5 GPa. Each 1% of volume changes a by 0.37% and c by 0.26%.", "The r²SCAN+rVV10 gap changes by +42 meV when squeezed and by −42 meV when stretched, so dE/d ln V is −2.09 eV and dE/dP is 119.6 meV per GPa.", "The least direct gap changes by +46 meV when squeezed and by −45 meV when stretched, so its dE/d ln V is −2.28 eV and its dE/dP is 130.4 meV per GPa."]}, "run_times": {"this_property": ["r²SCAN+rVV10 relaxation in a fixed cell, 5 runs (7 atoms, 196 k-points): from 7 s (1 step) to 13 s (4 steps) on 16 vCPUs (AMD EPYC), summing to 46 s.", "r²SCAN+rVV10 single point with band energies, 3 runs (7 atoms, 32 k-points, bands at 27 k-points): 8 to 10 s each on 4 vCPUs (AMD EPYC), summing to 28 s.", "Together these used 14 vCPU-minutes."]}}